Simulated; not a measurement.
{"formula": "BiGaSe3", "space_group": "Ama2", "property": "relaxed structure and formation energy", "method": {"name": "r²SCAN+rVV10", "program": "dft", "known_error": "On layered crystals in our tests, it missed measured formation enthalpies by 0.08 eV per atom and volumes by 1.9% on average. Its competing phases and elements may have used any of our builds. Put on one zero, their energies agreed within 0.13 meV per atom in nine of ten, but about one magnetic run in fifty ended in another state."}, "notes": ["The values with spin–orbit coupling rest on a further run, with no atom moved. All the others leave it out. In our tests on four compounds of Pb, formation energies lay 0.12 eV per atom below measured enthalpies on average without the coupling, and 0.03 below with it.", "The hull is built from a list of measured and predicted phases of these elements, in the same method. Most of those were relaxed by a learned potential and then loosely by DFT, which in a few left the potential's cell as it was.", "Without spin–orbit coupling, which lowers free atoms of Tl, Pb, Bi and Po, the cohesive energy is too high.", "A label such as Se1 counts that element's sites, in the structure's order.", "The formation energy is relative to rhombohedral Bi, α-Ga and trigonal Se.", "Our list of phases has no other structure of this formula, so none was compared.", "Without spin–orbit coupling, the gap in r²SCAN+rVV10 of a compound of Pb, Bi or Po can be far wider than the real one, as it is in PbTe and Bi₂Te₃.", "With spin–orbit coupling a gap in r²SCAN+rVV10 is usually too narrow, so it needn't be nearer the real one than the gap without."], "caution": "Some of these results are doubtful; see the notes after them.", "values": {"formation_energy_eV_per_atom": -0.531, "energy_above_hull_meV_per_atom": 35, "cohesive_energy_eV_per_atom": 3.27, "band_gap_eV": 1.55, "gap_is_direct": false, "least_direct_gap_eV": 1.61, "density_g_per_cm3": 5.92, "volume_Å3_per_atom": 28.93, "magnetic_order": "none", "formation_energy_with_spin_orbit_eV_per_atom": -0.474, "band_gap_with_spin_orbit_eV": 1.21, "least_direct_gap_with_spin_orbit_eV": 1.29, "dimensions_of_bonding": 2, "is_polar": true, "nearest_neighbours_Å": {"Ga–Se": 2.36, "Bi–Se": 2.81}, "neighbours": {"Bi": "6 Se at 2.81 to 3.09 Å [BiSe₆ octahedron, uneven bonds, angles 82 to 108°]", "Ga": "4 Se (1 at 2.36, 1 at 2.41 and 2 at 2.49 Å) [GaSe₄ tetrahedron, angles 102 to 130°]", "Se1": "2 Ga at 2.49 Å (107° apart) and 1 Bi at 2.81 Å", "Se2": "1 Ga at 2.41 Å and 3 Bi (2 at 2.97 and 1 at 3.09 Å)", "Se3": "1 Ga at 2.36 Å and 2 Bi at 2.89 Å"}, "shortest_distances_of_other_pairs_Å": {"Bi–Ga": 3.68}, "lowest_mixture_of_other_formulas": [{"formula": "Bi2Se3", "space_group": "R-3m", "share_of_atoms": 0.5, "formation_energy_eV_per_atom": -0.439, "structure_is_from": "the Materials Project"}, {"formula": "Ga2Se3", "space_group": "Cc", "share_of_atoms": 0.5, "formation_energy_eV_per_atom": -0.694, "structure_is_from": "the Materials Project"}], "energy_above_that_mixture_meV_per_atom": 35}, "structure": {"cell": {"a": 4.016, "b": 22.262, "c": 6.473}, "sites": [["Bi", "4b", 0.25, 0.162, 0], ["Ga", "4b", 0.25, 0.3841, 0.0516], ["Se", "4b", 0.25, 0.0681, 0.7096], ["Se", "4b", 0.25, 0.2865, 0.2119], ["Se", "4b", 0.25, 0.4114, 0.6987]], "relaxed_in": "r²SCAN+rVV10", "before_relaxation": {"source": "a calculated one from the Alexandria database", "space_group": "Ama2", "cell": {"a": 4.069, "b": 24, "c": 6.625}, "sites": [["Bi", "4b", 0.25, 0.1684, 0], ["Ga", "4b", 0.25, 0.3751, 0.0568], ["Se", "4b", 0.25, 0.0794, 0.7138], ["Se", "4b", 0.25, 0.2838, 0.2184], ["Se", "4b", 0.25, 0.3983, 0.7044]]}}, "notes_on_the_results": {"notes": ["DFT reaches this structure both by itself and after a learned potential has taken the relaxation's first steps. No distortion of lower symmetry was looked for, except any that an order of spins or orbitals brings, so the crystal may be unstable against one.", "In a separate calculation of its elastic constants at 0 K, a strain lowered the structure's energy, so it came out mechanically unstable. These values are for it undistorted.", "Through its 6 Se, Bi shares edges with 2 Bi and 2 Ga, and corners with 4 Bi (Bi–Se–Bi 129°) and 3 Ga. Through its 4 Se, Ga shares edges with 2 Bi, and corners with 3 Bi and 2 Ga (Ga–Se–Ga 107°).", "The strongest bonds, judged by their lengths, form layers, and the shortest contact between those is Se–Se at 3.64 Å.", "No moments survive from a start with parallel spins.", "The band gap is indirect, from a point near k = (0.17, 0, 0) to the zone-boundary point k = (0, 1, 0). The least direct gap lies at the zone-boundary point k = (0, 1, 0). Here k is in the reciprocal axes of the conventional cell."]}, "run_times": {"relaxation_and_ground_state": ["The learned potential PET-MAD, first guess at the structure, which DFT may not use (10 atoms): 14 s on 4 vCPUs (AMD EPYC).", "r²SCAN+rVV10 single point, 3 runs (10 atoms): from 13 s (18 k-points) to 19 s (36 k-points, spin-polarised) on 4 vCPUs, summing to 50 s.", "r²SCAN+rVV10 relaxation (10 atoms, 36 k-points, 9 steps): 10 s on 16 vCPUs (AMD EPYC).", "r²SCAN+rVV10 relaxation, 3 runs (10 atoms): from 11 s (18 k-points, 2 steps) to 42 s (144 k-points, 5 steps) on 4 vCPUs (Intel Xeon 6975P-C), summing to 79 s.", "r²SCAN+rVV10 single point with band energies (10 atoms, 36 k-points, bands at 62 k-points): 14 s on 16 vCPUs (AMD EPYC).", "r²SCAN+rVV10 single point with band energies (10 atoms, 36 k-points, bands at 11 k-points): 17 s on 4 vCPUs (AMD EPYC).", "r²SCAN+rVV10+SOC single point with band energies, 2 runs (10 atoms, 18 k-points): 17 s (bands at 11 k-points) and 22 s (with a search for the band edges over many further k-points) on 16 vCPUs (AMD EPYC).", "Together these used 27 vCPU-minutes."]}}